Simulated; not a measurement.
{"formula": "C4H10ClN", "space_group": "Pnma", "property": "effective masses", "method": {"name": "r²SCAN+rVV10 without spin–orbit coupling or phonons, as the bare bands' conductivity masses, averaged over each edge's carriers at 300 K", "program": "The DFT code and BoltzTraP2 26.3.1"}, "notes": ["A carrier's mass is the harmonic mean over directions.", "The distance to the next band is the least at one k-point, among the states within 0.1 eV of the edge.", "Coordinates of k are in the reciprocal axes of the conventional cell.", "The remaining notes are on the crystal's structure and ground state.", "In a crystal of molecules, the gap in r²SCAN+rVV10 was typically 35 to 45% narrower than by G₀W₀ in our tests."], "caution": "Some of these results are doubtful; see the notes after them.", "structure": {"cell": {"a": 7.085, "b": 9.151, "c": 8.716}, "sites": [["C", "8d", 0.2357, 0.1654, 0.1087], ["C", "8d", 0.2617, 0.1205, 0.9412], ["H", "4c", 0.3378, 0.25, 0.7501], ["H", "4c", 0.4974, 0.25, 0.8979], ["H", "8d", 0.1041, 0.1211, 0.1533], ["H", "8d", 0.1259, 0.105, 0.8843], ["H", "8d", 0.1521, 0.5236, 0.424], ["H", "8d", 0.1493, 0.624, 0.6795], ["N", "4c", 0.3538, 0.25, 0.8695], ["Cl", "4c", 0.268, 0.25, 0.524]], "relaxed_in": "r²SCAN+rVV10", "starting_structure": "a measured one from the Crystallography Open Database"}, "values": {"electron_mass_mₑ": 1.1, "electron_masses_by_direction_mₑ": {"along b": 1.0, "along a": 1.1, "along c": 1.1}, "electron_density_of_states_mass_mₑ": 1.1, "effective_density_of_conduction_states_at_300_K_per_cm3": 2.7e+19, "conduction_bottom_at": "Γ", "distance_to_the_next_conduction_band_eV": 0.47, "hole_mass_mₑ": 5.2, "hole_masses_by_direction_mₑ": {"along a": 3.3, "along b": 7.2, "along c": 7.4}, "hole_density_of_states_mass_mₑ": 8.2, "effective_density_of_valence_states_at_300_K_per_cm3": 5.9e+20, "valence_top_at": "near k = (0.42, 0, 0)", "distance_to_the_next_valence_band_eV": 0.0}, "ground_state": {"method": "r²SCAN+rVV10", "program": "dft", "energy_above_hull_meV_per_atom": 99, "magnetic_order": "none"}, "notes_on_the_results": {"notes": ["The interpolation failed our checks on a uniform k-mesh of 96 points, so these masses are from one of 280, with any finer points near the band edges.", "The remaining notes are on the crystal's structure and ground state.", "The crystal's relaxation moved far from the starting structure.", "Its volume ends 9% smaller than in the measured structure from which it began. The calculation leaves out thermal and zero-point expansion."], "on_the_method": {"known_error": "We have no test on crystals of molecules or on bands as narrow as its holes', whose masses depend strongly on the functional, and whose real carriers often hop as small polarons."}}, "run_times": {"this_property": ["r²SCAN+rVV10 single point with band energies, 13 runs (64 atoms, 16 k-points): from 6 s (bands at 1 k-point) to 91 s (bands at 320 k-points) on 16 vCPUs, summing to 6.9 min.", "BoltzTraP2, band interpolation and Boltzmann transport (64 atoms, 14 bands, 312 irreducible k-points): 4 s on 4 vCPUs (AMD EPYC).", "BoltzTraP2, band interpolation and Boltzmann transport (64 atoms, 14 bands, 1,306 irreducible k-points): 40 s on 32 vCPUs (Intel Xeon).", "Together these used 2.2 vCPU-hours."]}}